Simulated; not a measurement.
{"formula": "AuGeS", "space_group": "Pca2_1", "property": "relaxed structure and formation energy", "method": {"name": "r²SCAN", "program": "our DFT code", "known_error": "On compounds other than oxides and halides in our tests, it missed measured formation enthalpies by 0.06 eV per atom and volumes by 1.6% on average. Its competing phases and elements may have used any of our builds. Put on one zero, their energies agreed within 0.13 meV per atom in nine of ten, but about one magnetic run in fifty ended in another state."}, "notes": ["A learned potential took the relaxation's first steps, and DFT finished it. No distortion of lower symmetry was looked for, except any that an order of spins or orbitals brings, so the crystal may be unstable against one.", "The values with spin–orbit coupling rest on a further run, with no atom moved. All the others leave it out. In our tests on six compounds, our DFT code and VASP differed by 0.01 eV per atom on average in the coupling's effect on the formation energy.", "The hull is built from a list of measured and predicted phases of these elements, in the same method. Most of those were relaxed by a learned potential and then loosely by DFT, which in a few left the potential's cell as it was.", "In our tests the cohesive energies of 22 transition metals missed by 0.4 eV per atom on average, and a compound carries its elements' errors in proportion.", "The states at the Fermi level are averaged over about 0.1 eV.", "The formation energy is relative to fcc Au, diamond Ge and orthorhombic S₈.", "Our list of phases has no other structure of this formula, so none was compared."], "structure": {"cell": {"a": 6.076, "b": 6.112, "c": 6.367}, "sites": [["Au", "4a", 0.0065, 0.2452, 0], ["Ge", "4a", 0.1055, 0.1373, 0.3847], ["S", "4a", 0.1136, 0.6398, 0.0866]], "relaxed_in": "r²SCAN", "before_relaxation": {"source": "a calculated one from the Alexandria database", "space_group": "Pca2_1", "cell": {"a": 6.193, "b": 6.202, "c": 6.304}, "sites": [["Au", "4a", 0.0029, 0.2486, 0], ["Ge", "4a", 0.1072, 0.1376, 0.3875], ["S", "4a", 0.1098, 0.6418, 0.0985]]}}, "values": {"formation_energy_eV_per_atom": -0.134, "energy_above_hull_meV_per_atom": 67, "cohesive_energy_eV_per_atom": 3.55, "band_gap_eV": 0.0, "states_at_fermi_level_per_eV_per_atom": 0.29, "unenhanced_sommerfeld_coefficient_mJ_per_K2_per_mol_of_atoms": 0.68, "density_g_per_cm3": 8.47, "volume_Å3_per_atom": 19.71, "magnetic_order": "none", "formation_energy_with_spin_orbit_eV_per_atom": -0.145, "band_gap_with_spin_orbit_eV": 0.0, "states_at_fermi_level_with_spin_orbit_per_eV_per_atom": 0.29, "dimensions_of_bonding": 3, "is_polar": true, "nearest_neighbours_Å": {"Ge–S": 2.3, "Au–Ge": 2.54}, "neighbours": {"Au": "3 Ge (1 at 2.54, 1 at 2.56 and 1 at 2.61 Å) and 3 S (1 at 2.55, 1 at 2.56 and 1 at 2.82 Å)", "Ge": "1 S at 2.30 Å and 3 Au (1 at 2.54, 1 at 2.56 and 1 at 2.61 Å)", "S": "1 Ge at 2.30 Å and 3 Au (1 at 2.55, 1 at 2.56 and 1 at 2.82 Å) [SGeAu₃ tetrahedron, uneven bonds, angles 103 to 117°]"}, "shortest_distances_of_other_pairs_Å": {"Ge–Ge": 3.47}, "lowest_mixture_of_other_formulas": [{"formula": "GeS2", "space_group": "P2_1/c", "share_of_atoms": 0.5, "formation_energy_eV_per_atom": -0.402, "structure_is_from": "the Materials Project"}, {"formula": "Au", "share_of_atoms": 0.333}, {"formula": "Ge", "share_of_atoms": 0.167}], "energy_above_that_mixture_meV_per_atom": 67}, "notes_on_the_results": {"notes": ["Through its 3 S, Au shares corners with 6 Au (Au–S–Au 112 to 117°). That count leaves out Ge.", "No lower state came from starting with parallel spins.", "Its electrons could fill whole bands, but these overlap the next by at least 0.91 eV."]}, "run_times": {"relaxation_and_ground_state": ["The learned potential PET-MAD, first guess at the structure, which DFT may not use (12 atoms): 11 s on 4 vCPUs (AMD EPYC).", "Our DFT code, r²SCAN single point, 5 runs (12 atoms): from 15 s (36 k-points, spin-polarised) to 47 s (360 k-points) on 4 vCPUs (AMD EPYC), summing to 2.1 min.", "Our DFT code, r²SCAN relaxation (12 atoms, 200 k-points, 7 steps): 20 s on 16 vCPUs (AMD EPYC).", "Our DFT code, r²SCAN single point with band energies (12 atoms, 200 k-points, bands at 184 k-points): 27 s on 16 vCPUs (AMD EPYC).", "Our DFT code, r²SCAN single point with density of states (12 atoms, 5×5×5 k-mesh, 10×10×10 k-mesh for the density of states): 19 s on 16 vCPUs (AMD EPYC).", "Our DFT code, r²SCAN+SOC single point with density of states (12 atoms, 5×5×5 k-mesh, 10×10×10 k-mesh for the density of states): 74 s on 16 vCPUs (AMD EPYC).", "Together these used 46 vCPU-minutes."]}}